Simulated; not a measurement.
{"material": "SnS on PtTeS", "family": "stacked monolayers of unlike semiconductors", "design": {"first": "PtTeS", "second": "SnS"}, "what": "The band offsets of one monolayer on another. The barrier for an electron is the second sheet's conduction edge less the first's, and for a hole the first's valence edge less the second's. Where a sheet's two faces are of different elements, the one named last faces the other sheet. A polar sheet's free structure may be given either way up. No sheet's stability was tested. Structures are Cartesian, in Å.", "method": "The programs are VASP 6.6.1 (our patched build r9) and our DFT code, both without spin polarisation. Each free sheet is relaxed in r²SCAN+rVV10 in VASP, within its structure type, after a rough relaxation in PBEsol. Its band edges against the vacuum are from HSE06 in VASP, plus a shift by spin–orbit coupling. Its r²SCAN edges, which are given for comparison, are also VASP's, without the coupling. For PtTeS, the spin–orbit shift is from r²SCAN in VASP. The rise in the vacuum level across PtTeS is from HSE06 in VASP, without the coupling. For SnS, the spin–orbit shift is from r²SCAN in VASP. A slightly strained common cell gives the spacing, the binding and the dipole that joining makes, which is added to the offsets. The stack is relaxed in r²SCAN+rVV10 in VASP, with no dipole correction, and then in our DFT code, with a dipole correction, to forces of 0.03 eV/Å. Its binding and dipole are from single points in r²SCAN+rVV10 in our DFT code, with a dipole correction and without spin–orbit coupling. The common cell stands for a twisted or incommensurate stack, on which the spacing and binding depend. The sheets' mixing of states and screening of each other are left out, as are excitons, and an alloy is one ordered cell. The check against measurements used only VASP, with spin–orbit shifts from r²SCAN, so the steps in our DFT code are untested against measurement.", "check_against_measurements": {"summary": "No barrier for electrons was scored against a measurement in this family. Five between dichalcogenides of Mo, W or Pt were missed by 0.07 eV on average (Baranowski 2017, Li 2021, Catanzaro 2023, Zhao 2024, Zhang 2025). The one that was found for another sheet, from MoS₂ into BN, is converted from two measurements for holes that disagree (Xing 2020, Huberich 2026), and the calculation is 1.3 eV under their mean. The barrier for holes failed its check, mostly through doubtful measurements that it missed by up to 2.8 eV, as from WSe₂ into SnS₂ (Zribi 2019). It was 0.4 to 0.5 eV too small into BN from three dichalcogenides (Ulstrup 2019, Sushko 2020, Magorrian 2022), and 0.4 too large from MoSe₂ into PbI₂ (Xiao 2020). From WS₂ into GaS it is 0.97 eV, against 0.58 for stoichiometric GaS and 0.92 for a sulphur-poor film (Lu 2021). The least change below is a guess from those misses. No binding energy was checked.", "properties": {"barrier for electrons": {"bar": "unchecked", "least_change_taken_as_resolved": "0.6 eV"}}, "failed": {"barrier for holes": "an error in a change of 1.12 eV, against a bar of 0.35 and 1.07 for predicting no change, mostly through three doubtful measurements among nine"}}, "caution": "Some of these results are doubtful; see the notes after them.", "first": {"name": "PtTeS", "formula": "PtTeS", "structure_type": "octahedra, like CdI₂", "edges_against_the_facing_vacuum_eV": {"r2SCAN": {"valence": -6.576, "conduction": -5.498}, "HSE06": {"valence": -6.78, "conduction": -5.339}, "HSE06_with_spin_orbit_shift": {"valence": -6.597, "conduction": -5.367}}, "edges_in_this_cell's_zone": ["Γ", "K"], "gap_eV": 1.23, "least_direct_gap_eV": 1.786, "vacuum_rise_from_far_to_facing_side_eV": 1.621, "before_relaxing": {"symbols": ["S", "Pt", "Te"], "cell": [[3.4463, 0.0, 0.0], [-1.72315, 2.984583, 0.0], [0.0, 0.0, 17.243592]], "positions": [[-0.0, 1.989722, 7.0], [0.0, 0.0, 8.359818], [1.72315, 0.994861, 10.243592]]}, "relaxed": {"symbols": ["S", "Pt", "Te"], "cell": [[3.755893, 0.0, 0.0], [-1.877947, 3.252699, 0.0], [0.0, 0.0, 16.6527]], "positions": [[-0.0, 2.168466, 7.0], [-0.0, 0.0, 8.208981], [1.877947, 1.084233, 9.6527]]}}, "second": {"name": "SnS", "formula": "SnS", "structure_type": "puckered, like black phosphorus", "edges_against_the_facing_vacuum_eV": {"r2SCAN": {"valence": -4.925, "conduction": -3.03}, "HSE06": {"valence": -5.128, "conduction": -2.912}, "HSE06_with_spin_orbit_shift": {"valence": -5.123, "conduction": -2.997}}, "edges_in_this_cell's_zone": ["0.56 Å⁻¹ from Γ", "0.66 Å⁻¹ from Γ"], "gap_eV": 2.126, "least_direct_gap_eV": 2.324, "vacuum_rise_from_far_to_facing_side_eV": -0.0, "before_relaxing": {"symbols": ["Sn", "S", "Sn", "S"], "cell": [[4.026, 0.0, 0.0], [0.0, 4.4408, 0.0], [0.0, 0.0, 16.5864]], "positions": [[0.0, 0.177632, 9.5864], [2.013, 2.042768, 9.5864], [2.013, 2.398032, 7.0], [0.0, -0.177632, 7.0]]}, "relaxed": {"symbols": ["Sn", "S", "Sn", "S"], "cell": [[3.966142, 0.0, 0.0], [0.0, 4.347258, 0.0], [0.0, 0.0, 16.953471]], "positions": [[0.0, 0.215361, 9.953471], [1.983071, 1.958268, 9.53263], [1.983071, 2.38899, 7.0], [0.0, 4.131897, 7.420841]]}}, "alignment": "type II or III, which this method doesn't settle. In the free sheets the conduction edge of PtTeS is 0.24 eV below the valence edge of SnS, and with the dipole it is 0.57 eV above", "barriers_from_first_into_second_eV": {"electron": 1.555, "hole": -0.658}, "stack": {"principal_strains": [[-0.0091, -0.0206], [0.022, 0.0093]], "spacing_A": 2.933, "rigid_binding_meV_per_A2": 22.74, "rise_of_second_sheet_by_the_dipole_eV": -0.816, "before_relaxing": {"symbols": ["S", "Pt", "Te", "S", "Pt", "Te", "S", "Pt", "Te", "S", "Pt", "Te", "S", "Pt", "Te", "S", "Pt", "Te", "S", "Pt", "Te", "S", "Pt", "Te", "S", "Pt", "Te", "S", "Pt", "Te", "S", "Pt", "Te", "S", "Pt", "Te", "Sn", "S", "Sn", "S", "Sn", "S", "Sn", "S", "Sn", "S", "Sn", "S", "Sn", "S", "Sn", "S", "Sn", "S", "Sn", "S", "Sn", "S", "Sn", "S", "Sn", "S", "Sn", "S", "Sn", "S", "Sn", "S"], "cell": [[9.748642, 0.0, 0.0], [2.903851, 14.594694, 0.0], [0.0, 0.0, 23.485171]], "positions": [[9.840827, 11.351428, 9.6527], [9.160958, 13.378469, 8.443719], [7.755125, 11.756836, 7.0], [6.349292, 10.135204, 9.6527], [5.669423, 12.162245, 8.443719], [4.26359, 10.540612, 7.0], [9.114865, 7.702755, 9.6527], [8.434995, 9.729796, 8.443719], [7.029162, 8.108163, 7.0], [2.857758, 8.918979, 9.6527], [2.177888, 10.94602, 8.443719], [10.520697, 9.324387, 7.0], [5.62333, 6.48653, 9.6527], [4.94346, 8.513571, 8.443719], [3.537627, 6.891938, 7.0], [8.388902, 4.054081, 9.6527], [7.709032, 6.081122, 8.443719], [6.303199, 4.459489, 7.0], [2.131795, 5.270306, 9.6527], [1.451925, 7.297347, 8.443719], [9.794734, 5.675714, 7.0], [4.897367, 2.837857, 9.6527], [4.217498, 4.864898, 8.443719], [2.811664, 3.243265, 7.0], [7.662939, 0.405408, 9.6527], [6.98307, 2.432449, 8.443719], [5.577236, 0.810816, 7.0], [1.405832, 1.621633, 9.6527], [0.725963, 3.648673, 8.443719], [9.068771, 2.027041, 7.0], [7.075255, 13.783877, 9.6527], [3.491535, 1.216224, 8.443719], [4.989553, 14.189285, 7.0], [3.58372, 12.567653, 9.6527], [0.0, 0.0, 8.443719], [11.246659, 12.973061, 7.0], [5.124134, 11.206397, 13.5317], [7.590923, 10.113475, 13.952541], [7.989094, 10.294229, 16.485171], [8.744685, 12.84998, 16.06433], [9.142856, 13.030734, 13.5317], [11.609645, 11.937812, 13.952541], [12.007816, 12.118565, 16.485171], [12.763407, 14.674317, 16.06433], [2.81661, 5.733387, 13.5317], [5.283399, 4.640465, 13.952541], [5.68157, 4.821218, 16.485171], [6.437161, 7.37697, 16.06433], [6.835332, 7.557724, 13.5317], [9.302121, 6.464802, 13.952541], [9.700292, 6.645555, 16.485171], [10.455883, 9.201307, 16.06433], [10.854054, 9.38206, 13.5317], [3.572201, 8.289138, 13.952541], [3.970372, 8.469892, 16.485171], [4.725963, 11.025643, 16.06433], [0.509085, 0.260377, 13.5317], [5.879725, 13.762148, 13.952541], [6.277896, 13.942902, 16.485171], [4.129636, 1.90396, 16.06433], [4.527807, 2.084713, 13.5317], [6.994596, 0.991792, 13.952541], [7.392767, 1.172545, 16.485171], [8.148358, 3.728297, 16.06433], [8.546529, 3.90905, 13.5317], [1.264677, 2.816128, 13.952541], [1.662848, 2.996882, 16.485171], [2.418439, 5.552633, 16.06433]]}, "relaxed": {"symbols": ["S", "Pt", "Te", "S", "Pt", "Te", "S", "Pt", "Te", "S", "Pt", "Te", "S", "Pt", "Te", "S", "Pt", "Te", "S", "Pt", "Te", "S", "Pt", "Te", "S", "Pt", "Te", "S", "Pt", "Te", "S", "Pt", "Te", "S", "Pt", "Te", "Sn", "S", "Sn", "S", "Sn", "S", "Sn", "S", "Sn", "S", "Sn", "S", "Sn", "S", "Sn", "S", "Sn", "S", "Sn", "S", "Sn", "S", "Sn", "S", "Sn", "S", "Sn", "S", "Sn", "S", "Sn", "S"], "cell": [[9.748642, 0.0, 0.0], [2.903851, 14.594694, 0.0], [0.0, 0.0, 22.70127]], "positions": [[9.808735, 11.34631, 9.81512], [9.155815, 13.367551, 8.543976], [7.746256, 11.738098, 7.076137], [6.324449, 10.121951, 9.822102], [5.659218, 12.154113, 8.580217], [4.252601, 10.530254, 7.104809], [9.066022, 7.708052, 9.830399], [8.412115, 9.720327, 8.585764], [7.007263, 8.122465, 7.084189], [2.826836, 8.914742, 9.836416], [11.908768, 10.934912, 8.598282], [10.5132, 9.324013, 7.100105], [5.566818, 6.465678, 9.822522], [4.918129, 8.507447, 8.598398], [3.515911, 6.90356, 7.103837], [8.375475, 4.042118, 9.787609], [7.679623, 6.089299, 8.582213], [6.295218, 4.451568, 7.093832], [2.082944, 5.233189, 9.79868], [11.171196, 7.300398, 8.602242], [9.782017, 5.679712, 7.106781], [4.8846, 2.82595, 9.786017], [4.189531, 4.853664, 8.558245], [2.800422, 3.220731, 7.042545], [7.665702, 0.374833, 9.779766], [6.975756, 2.407585, 8.555867], [5.585623, 0.803298, 7.053832], [1.390523, 1.590725, 9.775086], [10.454974, 3.618352, 8.536094], [9.048714, 1.999536, 7.020988], [7.086507, 13.783379, 9.794743], [3.491409, 1.200954, 8.552039], [5.011222, 14.174726, 7.070671], [3.575342, 12.578501, 9.815903], [2.902187, 14.5799, 8.536054], [11.25894, 12.944951, 7.067463], [5.144452, 11.210222, 12.692015], [7.620521, 10.164469, 13.045483], [8.04292, 10.299884, 15.579528], [8.711427, 12.860965, 15.236953], [9.16675, 13.068648, 12.694694], [11.597231, 11.952387, 13.02496], [12.025185, 12.116335, 15.568604], [0.067259, 0.084068, 15.257847], [2.907212, 5.746741, 12.816984], [5.316525, 4.619736, 13.096357], [5.714815, 4.847793, 15.641898], [6.45456, 7.389428, 15.202803], [6.969857, 7.596788, 12.667666], [9.346394, 6.4237, 13.081498], [9.742812, 6.669124, 15.621368], [10.46034, 9.207409, 15.197264], [10.935154, 9.393158, 12.650689], [3.623486, 8.32112, 13.090935], [4.046121, 8.488989, 15.618573], [4.715659, 11.043994, 15.24118], [0.529408, 0.307891, 12.705166], [5.830978, 13.78347, 13.077407], [6.272929, 13.926759, 15.620559], [4.089043, 1.904845, 15.365717], [4.518207, 2.068384, 12.803269], [6.958951, 1.049139, 13.147155], [7.398702, 1.15656, 15.684436], [8.123546, 3.735062, 15.43564], [8.558248, 3.865974, 12.879644], [1.274596, 2.868563, 13.132481], [1.682592, 3.005117, 15.677571], [2.41687, 5.572664, 15.350172]]}}, "notes_on_the_results": {"warnings": ["Whatever its alignment is said to be, the junction has next to no gap, by HSE06's or r²SCAN's edges or at the k-points of the strained stack. Electrons can then cross between the sheets, which the stack's coarse k-mesh counts badly, so the dipole, the barriers and the type of alignment are unreliable.", "SnS isn't polar when free, but distorts in the stack. By our DFT code's single point on that sheet alone, the vacuum level then rises by 0.04 eV across it (3% of the smaller gap), from the first sheet's side to the second's. The dipole and the barriers leave that step out."]}, "run_times": ["relaxation in r²SCAN+rVV10, in our DFT code (68 atoms): 91 s on 16 vCPUs (AMD EPYC).", "single point in r²SCAN+rVV10, in our DFT code (68 atoms): 46 s on 16 vCPUs (AMD EPYC).", "single point in r²SCAN+rVV10, in our DFT code, 2 runs (32 to 36 atoms): 34 to 75 s each on 8 vCPUs (AMD EPYC, Intel Xeon)."]}